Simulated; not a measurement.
{"formula": "Ta3SBr7", "space_group": "Cm", "property": "point defect", "of": {"defect": "F on Br's site", "site": ["Br", "4b", 0.1819, 0.2534, 0.2686]}, "method": {"name": "HSE06 supercell at one k-point, with the atoms held where r²SCAN+rVV10 left them after a search in PBEsol, and corrected for its size", "program": "VASP 6.6.1, with our DFT code for the band gap and the permittivities, and pydefect 0.10.1 for the correction"}, "notes": ["An electron that might trap itself beside it wasn't sought. Only the nearest neighbours are listed, so longer bonds may be left out."], "caution": "The crystal's structure or ground state is in some doubt; see the notes after the results.", "structure": {"cell": {"a": 12.271, "b": 7.081, "c": 8.775, "beta": 133.88}, "sites": [["Ta", "2a", 0, 0, 0], ["Ta", "4b", 0.2015, 0.2007, 0.0014], ["S", "2a", -0.0016, 0, 0.7253], ["Br", "2a", 0.4367, 0, 0.2709], ["Br", "2a", 0.5209, 0, 0.7766], ["Br", "2a", 0.91, 0, 0.2203], ["Br", "4b", 0.1819, 0.2534, 0.2686], ["Br", "4b", 0.2736, 0.2463, 0.7758]], "relaxed_in": "r²SCAN+rVV10", "starting_structure": "a calculated one from the Materials Project"}, "values": {"host_band_gap_eV": 1.58, "stable_charges": [1, 0], "transition_levels": [{"charges": "+1/0", "above_valence_band_eV": 0.14, "below_conduction_band_eV": 1.45}]}, "ground_state": {"method": "r²SCAN+rVV10", "program": "our DFT code", "energy_above_hull_meV_per_atom": 0, "magnetic_order": "none"}, "notes_on_the_results": {"notes": ["Charges from +2 to −2 were calculated, in a supercell of 55 atoms whose images lie 11.3 Å apart. There, at one mean-value k-point, away from Γ, VASP relaxed 17 defect structures with PBEsol, and then, with r²SCAN+rVV10, the best at each charge that the defect held. A relaxation stops, often at its first step in the second functional, once it is predicted to gain under 4 meV more in the first or 8 meV in the second, and that gain is counted. One that runs out of steps may have up to 50 meV left. The size correction (after Kumagai and Oba) uses a static permittivity of 4.7 to 8.7 by axis. Of three sites it is on the one that is lowest at a charge of 0, by 0.00 and 0.19 eV in PBEsol. Its other charges were started only there, and on another site its levels may differ. Of the five sites that Br has, only three were calculated.", "VASP then ran HSE06 on two of the defect's structures and on the perfect cell, with the atoms held. Those are the states that were stable in r²SCAN or might become so, and the hybrid hasn't tested any other charge. The valence-band top is the perfect cell's highest level, moved by r²SCAN's step from its k-point to the true top, and the gap of 1.6 eV is HSE06's by our DFT code. These values leave out spin–orbit coupling, which hardly changes the ground state's gap.", "As the Fermi level rises through the gap, the defect's charge goes from +1 to 0. (+1/0) lies 0.14 eV above the valence-band top and 1.45 eV below the conduction-band bottom. No negative state was found to be stable in the gap.", "Counting from the valence-band top, the study from r²SCAN+rVV10's energies, in the same gap, has (+1/0) at 0.19 eV.", "At a charge of 0, it has 2 Ta at 2.09 Å, where Br had 2 Ta at 2.54 Å, and lies 0.6 Å off the site. At a charge of +1, with one unpaired electron and 82% of the atoms' spin on two Ta, it has 2 Ta at 2.08 Å, where Br had 2 Ta at 2.54 Å, and lies 0.7 Å off the site.", "The remaining notes are on the crystal's structure and ground state.", "At its size, the gap in r²SCAN+rVV10 is typically 20 to 40% too narrow, by our tests, and can be under half the real one."], "on_the_method": {"known_error": "This sort of defect wasn't checked systematically, but donors' levels deeper than 0.1 eV were 0.3 eV from measured ones on average, and anion vacancies' 0.5 eV."}}, "run_times": {"this_property": ["Our DFT code, r²SCAN single point, 2 runs (11 atoms): 7 s (32 k-points) and 19 s (162 k-points) on 4 vCPUs (AMD EPYC).", "Our DFT code, r²SCAN single point with band energies (11 atoms, 32 k-points, bands at 77 k-points): 11 s on 16 vCPUs (AMD EPYC).", "Our DFT code, r²SCAN single point with band energies, 2 runs (11 atoms, 32 k-points): 10 s (bands at 15 k-points) and 14 s (bands at 31 k-points) on 4 vCPUs (AMD EPYC).", "Our DFT code, HSE06 single point with band energies (11 atoms, 4×4×4 k-mesh, bands at 3 k-points): 2.9 min on 16 vCPUs (Intel Xeon).", "Our DFT code, r²SCAN single point with band energies (11 atoms, 4×4×4 k-mesh, bands at 4 k-points): 16 s on 4 vCPUs (Intel Xeon).", "Our DFT code, r²SCAN DFPT Γ-point phonons, permittivity and Born charges with their ground state (11 atoms, 100 k-points, further k-points of its own for the field's response): 1.9 min on 16 vCPUs (Intel Xeon).", "pydefect, finite-size charge corrections, 14 runs: 2 to 4 s each on 4 vCPUs (AMD EPYC), summing to 42 s.", "Its runs, timed or not, include those on the perfect crystal, and the semilocal search for the defect's structures."]}}